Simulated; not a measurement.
{"formula": "Yb2W2C3", "space_group": "C2/m", "property": "relaxed structure and formation energy", "method": {"name": "r²SCAN", "program": "our DFT code", "known_error": "On alloys and other crystals with few anions or none in our tests, it missed measured formation enthalpies by 0.05 eV per atom and volumes by 1.5% on average. Its competing phases and elements may have used any of our builds. Put on one zero, their energies agreed within 0.13 meV per atom in nine of ten, but about one magnetic run in fifty ended in another state."}, "notes": ["The values with spin–orbit coupling rest on a further run, with no atom moved and the spins started along c. All the others leave it out. In our tests on six compounds, our DFT code and VASP differed by 0.01 eV per atom on average in the coupling's effect on the formation energy.", "The hull is built from a list of measured and predicted phases of these elements, in the same method. Most of those were relaxed by a learned potential and then loosely by DFT, which in a few left the potential's cell as it was.", "In our tests the cohesive energies of 22 transition metals missed by 0.4 eV per atom on average, and a compound carries its elements' errors in proportion.", "The states at the Fermi level are averaged over about 0.1 eV.", "A label such as C1 counts that element's sites, in the structure's order.", "r²SCAN binds trivalent Yb too weakly, by about 0.6 eV for each Yb atom beyond its usual error, and divalent YbCl₂ by 0.4, in our tests against measurement. It also puts Yb's filled 4f levels too high, which narrows the gap of a compound of divalent Yb or closes it."], "caution": "Some of these results are doubtful; see the notes after them.", "values": {"formation_energy_eV_per_atom": -0.272, "energy_above_hull_meV_per_atom": 0, "cohesive_energy_eV_per_atom": 6.39, "band_gap_eV": 0.0, "states_at_fermi_level_per_eV_per_atom": 1.03, "unenhanced_sommerfeld_coefficient_mJ_per_K2_per_mol_of_atoms": 2.43, "density_g_per_cm3": 12.14, "volume_Å3_per_atom": 14.65, "magnetic_order": "ferromagnetic", "kind_of_order_is_decided_in_this_method": false, "net_moment_μB_per_formula_unit": 0.72, "formation_energy_with_spin_orbit_eV_per_atom": -0.287, "band_gap_with_spin_orbit_eV": 0.0, "states_at_fermi_level_with_spin_orbit_per_eV_per_atom": 1.62, "dimensions_of_bonding": 3, "is_polar": false, "nearest_neighbours_Å": {"W–C": 2.02, "Yb–C": 2.42}, "neighbours": {"Yb": "5 C (1 at 2.42, 2 at 2.54 and 2 at 2.65 Å), 7 W at 3.17 to 3.45 Å and 5 Yb (2 at 3.40, 2 at 3.58 and 1 at 3.62 Å)", "W": "4 C (1 at 2.02, 2 at 2.06 and 1 at 2.13 Å), 4 W (2 at 2.82 and 2 at 3.40 Å) and 7 Yb at 3.17 to 3.45 Å", "C1": "2 W at 2.02 Å (180° apart) and 4 Yb at 2.54 Å", "C2": "3 W (2 at 2.06 and 1 at 2.13 Å) and 3 Yb (1 at 2.42 and 2 at 2.65 Å)"}, "lowest_mixture_of_other_formulas": [{"formula": "YbWC2", "space_group": "Pnma", "share_of_atoms": 0.571, "formation_energy_eV_per_atom": -0.289, "structure_is_by_analogy": true}, {"formula": "Yb2WC2", "space_group": "P4_2/mnm", "share_of_atoms": 0.357, "formation_energy_eV_per_atom": -0.301, "structure_is_by_analogy": true}, {"formula": "W", "share_of_atoms": 0.071}], "energy_above_that_mixture_meV_per_atom": 0}, "structure": {"cell": {"a": 11.174, "b": 3.397, "c": 5.654, "beta": 107.08}, "sites": [["Yb", "4i", 0.3884, 0, 0.6759], ["W", "4i", 0.1509, 0, 0.8736], ["C", "2a", 0, 0, 0], ["C", "4i", 0.2765, 0, 0.2397]], "relaxed_in": "r²SCAN", "before_relaxation": {"source": "a guess, made by putting other elements into another crystal's structure, and relaxing or resizing it with learned potentials", "space_group": "C2/m", "cell": {"a": 11.241, "b": 3.385, "c": 5.627, "beta": 106.76}, "sites": [["Yb", "4i", 0.3896, 0, 0.6745], ["W", "4i", 0.1507, 0, 0.8755], ["C", "2a", 0, 0, 0], ["C", "4i", 0.2759, 0, 0.2402]]}}, "notes_on_the_results": {"notes": ["DFT reaches this structure both by itself and after a learned potential has taken the relaxation's first steps. No distortion of lower symmetry was looked for, except any that an order of spins or orbitals brings, so the crystal may be unstable against one.", "Through its 5 C, Yb shares edges with 5 Yb and 3 W, and corners with 2 Yb (Yb–C–Yb 180°) and 7 W. Through its 4 C, W shares edges with 3 Yb and 2 W, and corners with 7 Yb and 3 W (W–C–W 111 to 180°).", "The formation energy is relative to fcc Yb, bcc W and graphite.", "Another structure of this formula, one built by analogy with a form of Lu₂W₂C₃, in space group C2/m too, lies 2 meV per atom below the crystal, which counts as a tie, and its volume is about 2% smaller.", "The relaxed crystal is itself among the listed phases, one built by analogy with a form of Yb₂Cr₂C₃.", "The magnetic order is undecided, since the lowest states are too close to rank with confidence. DFT often gives a metal weak moments that the real one lacks, so this one's may not be real.", "Spin–orbit coupling's change in the states at the Fermi level is so large that it may come from a sharp peak in the density of states, and is then unreliable.", "Spin–orbit coupling takes its largest spin moment from 0.37 to 0.23 μB."]}, "run_times": {"relaxation_and_ground_state": ["The learned potential PET-MAD, first guess at the structure, which DFT may not use (7 atoms): 15 s on 4 vCPUs (AMD EPYC).", "Our DFT code, r²SCAN single point, 15 runs (7 atoms): from 12 s (384 k-points, light settings) to 45 s (384 k-points, spin-polarised, light settings) on 4 vCPUs (Intel Xeon), summing to 6.2 min.", "Our DFT code, r²SCAN single point, 40 runs: from 7 s (7 atoms, 432 k-points, spin-polarised, light settings) to 63 s (14 atoms, 480 k-points, spin-polarised) on 16 vCPUs, summing to 17 min.", "Our DFT code, r²SCAN relaxation, 6 runs: from 10 s (7 atoms, 432 k-points, 3 steps) to 28 s (14 atoms, 225 k-points, spin-polarised, 4 steps) on 16 vCPUs (Intel Xeon), summing to 97 s.", "Our DFT code, r²SCAN single point with band energies (7 atoms, 960 k-points, bands at 551 k-points, spin-polarised): 19 s on 16 vCPUs (Intel Xeon).", "Our DFT code, r²SCAN single point with density of states (7 atoms, 225 k-points, 1,800-point k-mesh for the density of states, spin-polarised): 11 s on 16 vCPUs (Intel Xeon).", "Our DFT code, r²SCAN+SOC single point with density of states (7 atoms, 225 k-points, 1,800-point k-mesh for the density of states): 44 s on 16 vCPUs (Intel Xeon).", "Together these used 5.7 vCPU-hours."]}}